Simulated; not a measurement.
{"formula": "Sc3WFe8", "space_group": "R3m", "property": "magnetic moments under pressure", "method": {"name": "r²SCAN, from cells of slightly less and more volume with the shape and atoms relaxed, at 0 K", "program": "dft", "known_error": "In our tests of r²SCAN on three strongly magnetic metals, the net moment's fall with pressure was within 12% of the measured one in two of them, but three times too small in YFe₂, and in 29 crystals whose d ln m/d ln V was 1 or more, another meta-GGA found no magnetic order in half, and typically differed by a factor of two in the rest."}, "notes": ["The values leave out spin–orbit coupling.", "The remaining notes are on the crystal's structure and ground state.", "r²SCAN puts the magnetic metals Cr, Fe and Co too low in energy beside many of their compounds, so one that has been made can seem unstable, most of all where that element is among its competing phases.", "The magnetic orders were compared without spin–orbit coupling, which is strong on W, and can change which is lowest.", "r²SCAN can give a metal moments that are too large, or that the real one lacks, and can choose the wrong order."], "structure": {"cell": {"a": 4.922, "c": 24.1}, "sites": [["Sc", "3a", 0, 0, 0], ["Sc", "3a", 0, 0, 0.1255], ["Sc", "3a", 0, 0, 0.5012], ["W", "3a", 0, 0, 0.6252], ["Fe", "3a", 0, 0, 0.3126], ["Fe", "3a", 0, 0, 0.8129], ["Fe", "9b", 0.1657, 0.8343, 0.898], ["Fe", "9b", 0.1674, 0.8326, 0.3942]], "relaxed_in": "r²SCAN", "starting_structure": "a calculated one from the Alexandria database"}, "values": {"log_moment_slope_with_log_volume": 1.11, "hydrostatic_bulk_modulus_GPa": 137}, "ground_state": {"method": "r²SCAN", "program": "dft", "energy_above_hull_meV_per_atom": 61, "magnetic_order": "ferrimagnetic"}, "notes_on_the_results": {"notes": ["With 2% less and more volume (steps of 0.02 in ln V), and the shape and atoms relaxed, in the same magnetic order, the pressure changes by +2.84 and −2.65 GPa, which is a bulk modulus of 137 GPa. Each 1% of volume changes a by 0.34% and c by 0.32%.", "The integral of the spin density's size, which is 2.10 μB per atom, changes by −2.27% when squeezed and by +2.17% when stretched, so d ln m/d ln V is 1.11. The net moment changes by −0.238 and +0.203 μB per formula unit."]}, "run_times": {"this_property": ["r²SCAN relaxation in a fixed cell, 5 runs (12 atoms, 500 k-points, spin-polarised): from 14 s (1 step) to 89 s (3 steps) on 16 vCPUs, summing to 4.2 min."]}}